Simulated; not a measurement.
{"material": "amorphous Si₉₁O₉ at 2.335 g/cm³", "nominal_atomic_percent": {"O": 9.0, "Si": 91.0}, "how_its_cells_were_made": "Learned potentials (NEPs) cooled 6 melts of about 100 atoms (starting temperature 2100 to 2700 K) at 3.7 to 19 K/ps, at the stated density. Of several coolings of each, the amorphous one of lowest energy was annealed by the learned potential PET-MAD. The amorphous ones were 3 from NEP89 and 3 from the NEP fitted to PBEsol. VASP, in r²SCAN+rVV10 without spin, then relaxed each glass's atoms at 0 K. Springs hindered gas molecules from forming while it was hot. The density is an input. So fast a quench leaves far more dangling bonds than a real film has, and the composition may really crystallise or unmix.", "cell": "Number 4 of 6. One cell's values scatter about the glass's.", "atoms_in_the_cell": {"O": 9, "Si": 91}, "structure": {"method": "A learned potential's quench, last relaxed in r²SCAN+rVV10 by our DFT code.", "cubic_cell_side_angstrom": 12.429, "positions_angstrom": {"O": [[11.66, 2.99, 4.21], [1.18, 3.71, 5.76], [11.99, 1.29, 9.18], [12.0, 1.74, 6.53], [3.98, 10.58, 8.17], [11.19, 4.23, 6.54], [0.03, 11.85, 7.69], [1.87, 1.32, 7.76], [0.38, 3.69, 8.94]], "Si": [[6.4, 5.95, 2.49], [3.51, 1.59, 7.56], [3.2, 5.48, 8.71], [9.54, 3.64, 9.19], [8.23, 2.43, 10.73], [9.5, 5.52, 1.62], [5.55, 5.11, 9.58], [7.15, 0.91, 4.04], [1.36, 11.54, 1.79], [1.5, 2.96, 0.51], [4.17, 6.53, 2.53], [3.4, 1.98, 3.92], [7.51, 5.49, 0.38], [0.61, 7.14, 6.49], [2.18, 5.6, 3.35], [10.53, 5.84, 9.37], [6.26, 8.78, 6.89], [8.99, 10.41, 4.96], [11.19, 5.8, 7.04], [2.44, 9.28, 4.07], [11.71, 9.02, 6.91], [9.38, 6.58, 5.72], [10.34, 2.16, 3.64], [11.03, 0.34, 0.02], [9.26, 11.55, 8.77], [6.13, 2.65, 9.69], [6.36, 1.92, 7.5], [2.58, 9.8, 8.62], [12.26, 5.8, 11.01], [0.96, 7.47, 4.14], [5.63, 10.42, 8.41], [11.79, 2.53, 12.06], [4.06, 11.9, 11.18], [2.34, 1.27, 1.91], [11.51, 9.01, 0.71], [4.59, 7.21, 6.46], [4.35, 8.07, 4.29], [5.59, 2.51, 3.21], [5.84, 10.31, 10.75], [9.64, 7.03, 3.41], [4.29, 0.68, 0.76], [7.09, 12.18, 7.96], [8.93, 1.63, 5.43], [9.36, 8.96, 12.05], [5.47, 2.72, 0.83], [1.89, 11.28, 5.19], [0.02, 11.57, 3.71], [7.72, 3.13, 0.46], [6.2, 9.41, 4.62], [10.71, 0.23, 2.43], [5.89, 8.23, 11.9], [1.47, 4.51, 9.9], [9.76, 9.26, 8.37], [11.33, 4.67, 0.49], [7.49, 7.91, 3.21], [2.6, 3.93, 4.97], [7.69, 4.94, 5.97], [0.99, 5.17, 1.38], [2.57, 8.6, 12.42], [11.21, 9.89, 4.76], [7.53, 8.71, 1.07], [5.56, 11.69, 4.41], [12.11, 3.16, 5.76], [5.71, 5.29, 7.13], [7.96, 10.96, 11.63], [2.19, 10.4, 10.93], [9.18, 7.64, 10.05], [0.93, 10.58, 7.19], [5.01, 11.37, 2.12], [3.07, 9.95, 1.91], [8.59, 11.76, 3.02], [0.2, 11.0, 12.26], [3.72, 0.28, 5.53], [8.52, 8.63, 6.5], [7.2, 10.96, 1.38], [4.14, 6.88, 0.21], [0.64, 7.3, 0.17], [7.08, 6.64, 10.7], [4.44, 4.53, 11.89], [4.12, 1.44, 9.87], [11.46, 8.36, 3.05], [2.82, 3.07, 11.07], [11.64, 2.79, 9.71], [0.3, 0.99, 7.77], [8.81, 3.49, 2.5], [9.23, 0.28, 10.83], [2.65, 7.53, 7.76], [7.01, 4.21, 3.84], [8.39, 3.08, 7.14], [9.04, 12.08, 6.54], [3.86, 3.91, 6.96]]}}, "density": {"method": "It's an input.", "g_per_cm3": 2.33}, "pressure": {"method": "The static pressure at that density, in r²SCAN+rVV10 by our DFT code.", "known_error": "It was within 1.5 GPa of VASP's in 19 films. It depends on the quench, and isn't a prediction of a deposited film's stress.", "gpa": 0.7}, "thermal_conductivity": {"method": "Calculated by the harmonic theory of Allen and Feldman, in r²SCAN+rVV10 without spin, by our plane-wave PAW DFT code. That relaxed the cell's atoms again at its volume, to 0.003 eV/Å, and found its force constants by perturbation theory, at 500 eV and the k-point (¼, ¼, ¼). They were interpolated to 4×4×4 wavevectors. The long-ranged forces of the Born charges are left out in this cell, where the filled and empty levels at that k-point, which may be a defect's, lie within 0.5 eV, and the levels there are smeared by 0.05 eV. A mode's diffusivity sums its couplings to the others by the heat flux, and we gave that sum's delta function a Gaussian's standard deviation of 1.1 meV, which is four spacings of the lower half of the modes. The modes have Bose–Einstein statistics, and the structure is frozen at every temperature. Anharmonicity, the long free paths of sound waves, any electrons' heat and a film's interfaces are left out.", "known_error": "It failed its check, and can read far too low. For 17 films of silicon nitride, silicon and carbon at room temperature, it gave a median 0.7 of the measured value, and 0.4 to 1.0 for eight in ten. It told them apart no better than one constant does. Hydrogenated silicon came out at a third of the measured value, and a bulk diamond-like carbon at under a tenth. Three carbon films read 0.8 to 1.5 at room temperature, and 0.4 to 0.9 at 100 K.", "cautions": ["Some of these results are doubtful; see the notes after them."], "at_300_k_w_per_m_k": 0.779, "along_x_y_and_z_at_300_k_w_per_m_k": [0.769, 0.791, 0.777], "by_temperature_w_per_m_k": {"100 K": 0.467, "150 K": 0.615, "200 K": 0.699, "250 K": 0.748, "300 K": 0.779, "400 K": 0.813, "500 K": 0.83, "600 K": 0.839}, "notes_on_the_results": {"cautions": ["In this cell, halving or doubling the Gaussian changes the value at 100 K by 15%."]}}, "run_times": ["r²SCAN+rVV10 relaxation, perturbation theory and Allen–Feldman sums in our DFT code (100 atoms): 1,614 s on 16 vCPUs (AMD EPYC)."]}